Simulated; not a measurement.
{"formula": "Cu3PS4", "space_group": "Pmn2_1", "property": "a calculation that gave no result", "of": "the paramagnet's gap, local moments and mass enhancement, from its d electrons' repulsion", "method": {"name": "DFT+DMFT, starting from the crystal as relaxed in r²SCAN", "program": "Quantum ESPRESSO 7.5", "settings": {"double_counting": "fixed", "kelvin": 600, "anion_u": true}, "in_general": "Dynamical mean-field theory solves open d shells' density–density repulsion by quantum Monte Carlo, without magnetic order, spin–orbit coupling or correlations between atoms. It starts from DFT, with a fixed U lowering anions' p levels. U is from linear response (±0.5 eV), and J 70% of the atom's. Gaps are mostly within 1 eV of measurement (Fe₂O₃'s is nearly doubled), γ within about threefold. Some Mott insulators stay metallic. Its bands are r²SCAN's, or PBEsol's if that loop fails, lets a d count run away or loses a high spin. In our tests its gaps on r²SCAN's and PBEsol's bands differed by up to about 0.8 eV, either way. On r²SCAN's its γ was lower in 9 of 10 metals, typically by 15%, and so further below measurement in 8. On r²SCAN's bands over a third of the high-spin oxides of Mn, Fe and Co didn't settle, and so got no values. On PBEsol's, the fluoride MnF₂'s gap is 2 to 4 eV too narrow. Quantum ESPRESSO gives the bands and U. TRIQS gives the orbitals and lattice sums, and w2dynamics the Monte Carlo, which TRIQS repeats. Our own scripts run the loop, fit the self-energy, and derive gaps, masses and γ."}, "notes": ["Its times may leave out other runs that it had begun."], "structure": {"cell": {"a": 7.22, "b": 6.291, "c": 6.038}, "sites": [["Cu", "2a", 0, 0.1514, 0], ["Cu", "4b", 0.2471, 0.3248, 0.4924], ["P", "2a", 0, 0.8256, 0.5027], ["S", "2a", 0, 0.1355, 0.6231], ["S", "2a", 0, 0.8213, 0.158], ["S", "4b", 0.2372, 0.668, 0.6183]], "relaxed_in": "r²SCAN", "starting_structure": "a measured one from the Crystallography Open Database"}, "notes_on_the_results": {"notes": ["In PBEsol without spin, the d shells of Cu1 and Cu2 have under 0.25 states in the nearest 1.5 eV of the filled bands or of the empty ones. That is this method's cut-off, so it finds no open shell to correlate."]}, "run_times": {"this_calculation": ["Quantum ESPRESSO, PBEsol ground state with its orbital projections (16 atoms): 30 s on 16 vCPUs (AMD EPYC)."]}}